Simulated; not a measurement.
{"formula": "Sm2(CN2)3", "space_group": "C2/m", "property": "refractive index and optical absorption", "method": {"name": "r²SCAN by independent particles, moved to HSE06's gap, without excitons, local fields, phonons or spin–orbit coupling", "program": "our DFT code"}, "notes": ["Local fields, which are strong in a molecule or a molecular ion, would lower the index most along its bonds, and can halve the birefringence. The 4f electrons of Sm are held in the core, so every transition from or to them is missing, and the real crystal can absorb light below these onsets.", "The onsets share the error of HSE06's gap. In our tests on six semiconductors with 4f electrons in the core, HSE06's gap was narrower than the measured one, mostly an edge of absorption, by 0.35 eV on average and by up to 0.6.", "Coordinates of k are in the reciprocal axes of the conventional cell.", "The remaining notes are on the crystal's structure and ground state.", "Sm is calculated as trivalent, with its 4f electrons held in the core, so their moment and levels are left out. Its PAW file is pslibrary's, regenerated with an added f projector that was set by agreement with VASP.", "Sm's empty 4f level may really lie below the conduction band, and narrow the gap.", "The gap in r²SCAN is usually too narrow, unless a real 4f level lies inside it."], "caution": "The crystal's structure or ground state is in some doubt; see the notes after the results.", "values": {"refractive_index_at_long_wavelengths": 2.07, "electronic_permittivity": 4.3, "refractive_index_at_589_nm": 2.14, "refractive_index_at_589_nm_by_polarisation": {"along b": 1.81, "at 4° from a": 1.86, "nearly perpendicular to the ab plane": 2.64}, "birefringence_at_long_wavelengths": 0.745, "birefringence_at_589_nm": 0.832, "abbe_number": 22, "onset_of_direct_absorption_at_1_per_μm_eV": 3.72, "onset_above_band_gap_eV": 0.15, "onset_of_direct_absorption_at_10_per_μm_eV": 4.71, "direct_absorption_at_589_nm_per_μm": 0, "efficiency_of_an_ideal_solar_cell_0.5_μm_thick_by_direct_absorption_percent": 0.5}, "structure": {"cell": {"a": 14.609, "b": 3.891, "c": 5.284, "beta": 96.07}, "sites": [["Sm", "4i", 0.1345, 0, 0.5722], ["C", "2a", 0, 0, 0], ["C", "4i", 0.3281, 0, 0.9048], ["N", "4i", 0.0114, 0, 0.2327], ["N", "4i", 0.3104, 0, 0.67], ["N", "4i", 0.3426, 0, 0.1345]], "relaxed_in": "r²SCAN", "starting_structure": "a calculated one from the Materials Project"}, "ground_state": {"method": "r²SCAN", "program": "our DFT code", "energy_above_hull_meV_per_atom": 0, "magnetic_order_without_4f_moments": "none"}, "notes_on_the_results": {"notes": ["Every transition is moved up by 0.79 eV, which makes the least direct gap 3.72 eV, as in HSE06. The band gap in HSE06 is 3.57 eV, and without phonons nothing is absorbed between the two.", "The transition across r²SCAN's least direct gap, at a point near k = (1, 0.37, 0), is weak: its Kane energy 2|p|²/m is 0.67 eV, as a mean over polarisations. The first transition at that point whose mean Kane energy is 1 eV or more lies 1.04 eV higher.", "Some polarisation reaches 1 per μm at 3.72 eV, and at 4.64 eV all of them do, a spread of 0.92 eV. The first polarisation lies nearly perpendicular to the ab plane and the last along b, 90° apart.", "Up to 11 eV, the mean ε₂, smoothed, has peaks of 0.68 at 3.9 eV, 6.2 at 5.9 eV and 6.3 at 7.1 eV.", "The remaining notes are on the crystal's structure and ground state.", "Learned potentials relaxed some other structures of this formula and put them higher, and DFT didn't calculate them, so one may still be lower."], "on_the_method": {"known_error": "We have no test with 4f electrons held in the core, and in our tests on 54 other crystals with direct gaps over 1.2 eV, it missed the refractive index measured below the gap by 3% on average."}}, "run_times": {"this_property": ["Our DFT code, HSE06 single point with band energies (11 atoms, 72 k-points, bands at 4 k-points): 64 s on 16 vCPUs (AMD EPYC).", "Our DFT code, r²SCAN single point with independent-particle optics, 2 runs (11 atoms, 120 k-points): 12 s (1 k-point for the optics, 28 empty bands) and 8.3 min (43 empty bands) on 4 vCPUs (AMD EPYC).", "Together these used 51 vCPU-minutes."]}}